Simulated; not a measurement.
{"formula": "La4Co3O9", "space_group": "Pnma", "property": "Bader charges", "method": {"name": "r²SCAN+U (U = 2.3 eV on Co), with Bader's analysis of the density", "program": "our DFT code", "known_error": "In our tests on over 100 crystals, our DFT code's and VASP's mean charges of an element differed by 0.01 e in the median, and by about 0.3 e at most, in perchlorates, where our DFT code's match a calculation with all the electrons."}, "notes": ["Sites are numbered by element in the order of the structure's list, and are given only where an element's atoms differ by 0.05 e or more.", "A Bader charge is not an oxidation state: in a salt it's usually smaller, and in an alloy it also counts how the atoms share the space.", "Our own script averages the atoms' charges, and gives any maximum of the density on a bond between two like atoms of a non-metal or metalloid to those atoms.", "The remaining notes are on the crystal's structure and ground state.", "In our tests on oxides, the gap in r²SCAN with a U missed measured ones by 0.5 eV on average, and was about as often too wide as too narrow.", "r²SCAN+U can choose the wrong magnetic order, or give one to a crystal that really has none."], "structure": {"cell": {"a": 5.471, "b": 28.397, "c": 5.7}, "sites": [["La", "8d", 0.2579, 0.0496, 0.0157], ["La", "8d", 0.2349, 0.1724, 0.9814], ["Co", "4c", 0.2036, 0.25, 0.4422], ["Co", "8d", 0.2489, 0.1102, 0.4993], ["O", "4c", 0.3383, 0.25, 0.1132], ["O", "8d", 0.0147, 0.6187, 0.7377], ["O", "8d", -0.0073, 0.6027, 0.2421], ["O", "8d", 0.2168, 0.6892, 0.0767], ["O", "8d", 0.2616, 0.5305, 0.9313]], "relaxed_in": "r²SCAN+U (U = 2.3 eV on Co)", "starting_structure": "a calculated one from the Materials Project"}, "values": {"mean_charges_e": {"La": 2.11, "Co": 1.3, "O": -1.37}, "charges_of_unlike_sites_e": {"Co1": 1.25, "Co2": 1.32}, "mean_basin_volumes_Å3": {"La": 18.4, "Co": 9.6, "O": 13.2}}, "ground_state": {"method": "r²SCAN+U", "program": "our DFT code", "energy_above_hull_meV_per_atom": 20, "magnetic_order": "antiferromagnetic"}, "run_times": {"this_property": ["Our DFT code, r²SCAN+U single point with Bader charges (64 atoms, 48 k-points, spin-polarised): 9.7 min on 16 vCPUs (AMD EPYC)."]}}